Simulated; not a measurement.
{"formula": "Ca2AgZn2", "space_group": "C2/c", "property": "orbital make-up of the electronic states", "method": {"name": "r²SCAN, with Löwdin's projections of the states", "program": "our DFT code", "known_error": "In our tests on 61 crystals, our DFT code and VASP agreed within 0.05 eV on a centre and 1 point on a share nine times in ten, but another choice of orbitals often changes a share by 10 to 60% of itself, and typically moves a centre by 0.1 eV, or by 0.3 for an early metal's d and 0.7 for a metal's p."}, "notes": ["Our DFT code projects the states on free atoms' orbitals, made orthogonal by Löwdin's method, and our own script averages over energy, so counts and shares are approximate.", "A shell's centre is the mean energy of the middle 80% of its filled states, over all its element's atoms, and its marks are the means around their 10% and 90% points. Its count includes its share of the bonds, so a formally empty shell has one too.", "In our tests against measurement (in arXiv:1505.05245 and arXiv:2007.11150), r²SCAN put the d states of Zn and Cd 1.6 to 3.2 eV too high.", "Energies are from the Fermi level, and states are counted down to −12 eV, or −17 for Zn 3d. A shell may have gaps between its marks, so its centre is a mean and needn't be a level. Weight in a distant band can pull a mark far out, and the centre too.", "Densities of states are of both spins, and are converged to about 5%, except beside narrow peaks and in dips. Those at the Fermi level are averaged over about 0.1 eV, so beside a steep edge they take in its tail.", "The empty d shell of Ca is projected on for the shares, and not for the counts.", "The d shell of Ca is wide enough to take in part of the neighbours' states, so its weight at the Fermi level can be too high."], "caution": "Some of these results are doubtful; see the notes after them.", "structure": {"cell": {"a": 9.848, "b": 5.841, "c": 8.211, "beta": 102.74}, "sites": [["Ca", "8f", 0.1489, 0.1331, 0.15], ["Ag", "4e", 0, 0.6372, 0.25], ["Zn", "8f", 0.1352, 0.3644, 0.5014]], "relaxed_in": "r²SCAN", "starting_structure": "a calculated one from the Alexandria database"}, "values": {"filled_shells": {"Ag 4d": {"electrons_per_atom": 9.9, "centre_eV": -4.98, "lower_mark_eV": -5.7, "upper_mark_eV": -4.5}, "Zn 3d": {"electrons_per_atom": 10.0, "centre_eV": -7.44, "lower_mark_eV": -7.7, "upper_mark_eV": -7.2}}, "states_at_the_fermi_level_per_eV_per_atom": 0.66, "mean_states_per_eV_per_atom_in_ranges_from_the_fermi_level": {"−1.5 to 0 eV": 0.44, "−0.3 to 0 eV": 0.6, "0 to 0.3 eV": 0.62, "0 to 1.5 eV": 0.63}, "shares_at_the_fermi_level_percent": {"Ca 3d": 45, "Ag 4d": 1, "the rest": 53}, "states_at_the_fermi_level_per_eV_per_atom_of_its_element": {"Ca 3d": 0.75, "Ag 4d": 0.038, "Zn 3d": 0.007}}, "ground_state": {"method": "r²SCAN", "program": "our DFT code", "energy_above_hull_meV_per_atom": 45, "magnetic_order": "none"}, "notes_on_the_results": {"notes": ["Within 1.5 eV of the Fermi level the density of states, per eV and atom and averaged over about 0.1 eV, is highest (0.90) at +1.05 eV. Within 1.5 eV of the Fermi level it is lowest (0.30) at −0.85 eV.", "The rest of the states lies in shells that aren't named, such as most elements' outer s, or in no orbital, as between the atoms. At the Fermi level it is so large that the named shells are a poor description. Most metals' empty p shells aren't projected on, so their neighbours' counts and shares take in part of that weight."]}, "run_times": {"this_property": ["Our DFT code, r²SCAN single point with density of states, 2 runs (10 atoms, 245 k-points, 1,352-point k-mesh for the density of states): 38 to 40 s each on 16 vCPUs (AMD EPYC).", "Of these, the runs added for the analysis of the shells (methods run: r²SCAN) used 11 vCPU-minutes.", "Of these, the runs added for the analysis of the Fermi level (methods run: r²SCAN) used 10 vCPU-minutes.", "A calculation may also rest on runs that weren't added for it."]}}